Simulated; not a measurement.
{"formula": "Ni2GaSe3", "space_group": "Cc", "property": "electric field gradients and quadrupole couplings", "method": {"name": "r²SCAN", "program": "our DFT code", "known_error": "In our tests on 74 crystals, none a known magnet or with a U, 83 quadrupole couplings lay typically 10% from the measured ones, but small ones can be far off, and in four salts with nearly degenerate d orbitals Fe's Mössbauer splittings were mostly 1.6 to 3 times too large."}, "notes": ["The gradients are for atoms at rest. Vzz is the tensor's principal value of largest size. A coupling is the size of eQVzz/h, for the isotope's tabulated quadrupole moment Q (Stone, IAEA, INDC(NDS)-0833, 2021). A site's number counts its element's sites in the structure's order.", "The gradients are those of the magnetic state, whose order, uneven filling of the orbitals or slight distortion can give a site a gradient or an asymmetry that the structure's symmetry forbids. Where it makes a site's atoms differ, the largest is given. An NQR line leaves out the hyperfine field of that order, which would split it.", "The remaining notes are on the crystal's structure and ground state.", "r²SCAN can give a metal moments that are too large, or that the real one lacks, and can choose the wrong order."], "caution": "Some of these results are doubtful; see the notes after them.", "values": {"sites": {"Ni1": {"Vzz_1e21_V_per_m2": 13.8, "asymmetry": 0.54, "isotope": "61Ni", "quadrupole_coupling_size_MHz": 53.9, "highest_NQR_line_MHz": 28.2}, "Ni2": {"Vzz_1e21_V_per_m2": 7.02, "asymmetry": 0.17, "isotope": "61Ni", "quadrupole_coupling_size_MHz": 27.5, "highest_NQR_line_MHz": 13.8}, "Ga": {"Vzz_1e21_V_per_m2": -2.7, "asymmetry": 0.51, "Vzz_axis": "at 26° to its shortest bond (to Se)", "isotope": "69Ga", "quadrupole_coupling_size_MHz": 11.1, "highest_NQR_line_MHz": 5.81}, "Se1": {"Vzz_1e21_V_per_m2": -13.3, "asymmetry": 0.66}, "Se2": {"Vzz_1e21_V_per_m2": 12.6, "asymmetry": 0.34}, "Se3": {"Vzz_1e21_V_per_m2": 14.2, "asymmetry": 0.45}}}, "structure": {"cell": {"a": 6.793, "b": 11.658, "c": 6.746, "beta": 110.59}, "sites": [["Ni", "4a", 0.0227, 0.084, 0.039], ["Ni", "4a", 0, 0.2399, 0.5], ["Ga", "4a", 0.0285, 0.4141, 0.0211], ["Se", "4a", 0.3953, 0.0892, 0.1315], ["Se", "4a", 0.3744, 0.2507, 0.6271], ["Se", "4a", 0.4069, 0.418, 0.165]], "relaxed_in": "r²SCAN", "starting_structure": "a calculated one from the Open Quantum Materials Database"}, "ground_state": {"method": "r²SCAN", "program": "our DFT code", "energy_above_hull_meV_per_atom": 86, "magnetic_order": "antiferromagnetic"}, "notes_on_the_results": {"notes": ["By Löwdin's projections, Ga's p orbital along the axis of Vzz holds 0.60 electrons, and the two across it 0.57 each on average. These counts move charge from anions to cations, so they compare only between sites with like neighbours, and to about 0.03 electron. In our tests an imbalance of under 0.2 electron followed the gradient poorly.", "The gradient at Ni1 and Ni2 is less sure than the known error says. In our repeats of gradients over 0.3 × 10²¹ V/m² that passed our other checks, our DFT code's and VASP's sizes differed by over a quarter at 17 of 48 sites of Ni and 12 of 44 of Ir, against 4% of all others.", "At Ni1, Ni2, Se1, Se2 and Se3, a coarser mesh of k-points may change the gradient by up to a quarter, or by 0.04 × 10²¹ V/m² where it is small.", "The remaining notes are on the crystal's structure and ground state.", "The ground state's bands, in r²SCAN, touch or overlap only slightly, and that functional can close a real gap."]}, "run_times": {"this_property": ["Our DFT code, r²SCAN single point with electric field gradients, 2 runs (12 atoms, spin-polarised): 7.3 min (360 k-points) and 15 min (900 k-points) on 16 vCPUs (AMD EPYC).", "Our DFT code, r²SCAN single point (12 atoms, 360 k-points, spin-polarised): 5.6 min on 16 vCPUs (AMD EPYC).", "Together these used 7.3 vCPU-hours."]}}